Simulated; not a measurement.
{"formula": "SrLaAl3O7", "space_group": "Cmm2", "property": "refractive index and optical absorption", "method": {"name": "r²SCAN by independent particles, moved to HSE06's gap, without excitons, local fields, phonons or spin–orbit coupling", "program": "dft", "known_error": "In our tests on 54 crystals with direct gaps over 1.2 eV, it missed the refractive index measured below the gap by 3% on average, while Abbe numbers were about a quarter too high, and absorption near the edge was often only half the measured."}, "notes": ["r²SCAN misplaces the f levels of La, so the transitions from or to them are unreliable.", "The onsets share the error of HSE06's gap. In our tests on 19 crystals other than halides to which it gave over 6 eV, HSE06 missed the measured gap, mostly an edge of absorption, by 0.65 eV on average, and was usually too narrow.", "The remaining notes are on the crystal's structure and ground state.", "The gap in r²SCAN is typically 20 to 30% too narrow, by our tests."], "values": {"refractive_index_at_long_wavelengths": 1.73, "electronic_permittivity": 2.98, "refractive_index_at_589_nm": 1.75, "refractive_index_at_589_nm_by_polarisation": {"along a": 1.73, "along b": 1.76, "along c": 1.74}, "birefringence_at_long_wavelengths": 0.029, "birefringence_at_589_nm": 0.03, "abbe_number": 54, "onset_of_direct_absorption_at_1_per_μm_eV": 6.34, "onset_above_band_gap_eV": 0.24, "onset_of_direct_absorption_at_10_per_μm_eV": 6.92, "direct_absorption_at_589_nm_per_μm": 0, "efficiency_of_an_ideal_solar_cell_0.5_μm_thick_by_direct_absorption_percent": 0.0}, "structure": {"cell": {"a": 11.126, "b": 11.202, "c": 5.23}, "sites": [["Sr", "4d", 0.161, 0, 0], ["La", "4e", 0, 0.3363, 0.0176], ["Al", "4c", 0.25, 0.25, 0.5092], ["Al", "4d", 0.357, 0, 0.547], ["Al", "4e", 0, 0.1431, 0.4715], ["O", "2a", 0, 0, 0.3463], ["O", "2b", 0, 0.5, 0.6904], ["O", "4d", 0.3664, 0, 0.215], ["O", "4e", 0, 0.1496, 0.8021], ["O", "8f", 0.1238, 0.2134, 0.3189], ["O", "8f", 0.2082, 0.3742, 0.6951]], "relaxed_in": "r²SCAN", "starting_structure": "a calculated one from the Materials Project"}, "ground_state": {"method": "r²SCAN", "program": "dft", "energy_above_hull_meV_per_atom": 2, "magnetic_order": "none"}, "notes_on_the_results": {"notes": ["Every transition is moved up by 0.99 eV, which makes the least direct gap 6.27 eV, as in HSE06. The band gap in HSE06 is 6.10 eV, and without phonons nothing is absorbed between the two.", "The transition across r²SCAN's least direct gap, at Γ, is allowed: its Kane energy 2|p|²/m is 1.38 eV, as a mean over polarisations (0.00 along a, 4.1 along b and 0.00 along c). Another strong transition lies only 0.07 eV higher, and isn't counted.", "Some polarisation reaches 1 per μm at 6.28 eV, and at 6.70 eV all of them do, a spread of 0.41 eV. By axis, it is first reached at 6.35 eV along a, 6.28 eV along b and 6.70 eV along c.", "Up to 13 eV, the mean ε₂, smoothed, has a peak of 4.1 at 9.9 eV."]}, "run_times": {"this_property": ["HSE06 single point (24 atoms, 16 k-points): 10 s on 16 vCPUs (AMD EPYC).", "r²SCAN single point with independent-particle optics, 2 runs (24 atoms, 48 k-points): 38 s (1 k-point for the optics, 79 empty bands) and 12 min (105 empty bands) on 4 vCPUs (AMD EPYC).", "Together these used 53 vCPU-minutes."]}}